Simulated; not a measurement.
{"formula": "KF", "space_group": "Fm-3m", "property": "band gap under pressure", "method": {"name": "r²SCAN, from cells of slightly less and more volume with the shape and atoms relaxed, at 0 K", "program": "our DFT code", "known_error": "In our tests of r²SCAN on nine mostly stiff crystals without moments, the gap's dE/d ln V was on average 1.0 eV from the measured one and its dE/dP 7 meV per GPa, though a soft crystal's error per GPa can be many times that."}, "notes": ["The remaining notes are on the crystal's structure and ground state.", "The gap of a halide in r²SCAN is typically 25 to 35% too narrow, by our tests."], "caution": "The crystal's structure or ground state is in some doubt; see the notes after the results.", "structure": {"cell": {"a": 5.318}, "sites": [["K", "4a", 0, 0, 0], ["F", "4b", 0.5, 0.5, 0.5]], "relaxed_in": "r²SCAN", "starting_structure": "a measured one from the Crystallography Open Database"}, "values": {"gap_slope_with_pressure_meV_per_GPa": 154, "gap_slope_with_log_volume_eV": -5.44, "least_direct_gap_slope_with_log_volume_eV": -5.44, "hydrostatic_bulk_modulus_GPa": 35.4}, "measured": ["The measured bulk modulus is 34.2 GPa, at 4.2 K (quoted by Doll and Stoll, arXiv:cond-mat/9707218, 1997).", "Crystals usually soften as they warm, so a modulus that is measured at room temperature tends to lie below the true one at 0 K.", "Measured: bulk modulus 30.5 GPa.", "Measured: bulk modulus 30.5 GPa (NaCl structure, 298 K, adiabatic).", "Measured: bulk modulus 31.8 GPa."], "ground_state": {"method": "r²SCAN", "program": "our DFT code", "energy_above_hull_meV_per_atom": 0, "band_gap_eV": 6.91, "magnetic_order": "none"}, "notes_on_the_results": {"notes": ["With 2% less and more volume (steps of 0.02 in ln V), and the shape and atoms relaxed, the pressure changes by +0.74 and −0.67 GPa, which is a bulk modulus of 35.4 GPa.", "The r²SCAN gap changes by +110 meV when squeezed and by −107 meV when stretched, so dE/d ln V is −5.44 eV and dE/dP is 153.7 meV per GPa.", "The gap stays direct, so the least direct gap has nearly the same slope.", "The remaining notes are on the crystal's structure and ground state.", "Only estimates put some other structures of this formula higher, so one may still be lower. They rest partly on a stored DFT result in ABINIT's r²SCAN, shifted by a fit to the scale of our DFT code's r²SCAN, and partly on a structure that a learned potential relaxed, and DFT didn't."]}, "run_times": {"this_property": ["Our DFT code, r²SCAN relaxation in a fixed cell, 3 runs (2 atoms, 1,024 k-points, 1 step): 5 s each on 4 vCPUs (AMD EPYC), summing to 15 s.", "Our DFT code, r²SCAN single point with band energies, 3 runs (2 atoms, 6×6×6 k-mesh, bands at 29 k-points): 4 to 5 s each on 4 vCPUs (AMD EPYC), summing to 13 s.", "Together these used 1.9 vCPU-minutes."]}}